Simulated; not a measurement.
{"formula": "LaInO3", "space_group": "Pnma", "property": "the gap and the moments in a hybrid functional", "method": {"name": "a hybrid functional, starting from the crystal as relaxed in r²SCAN", "program": "dft", "settings": {"hybrid": "r2SCAN0"}, "run_in": "r²SCAN0", "as_run": ["The DFT code calculated the crystal as relaxed in r²SCAN, with no atom moved, in r²SCAN0, which has 25% exact exchange at every range, with the rest of exchange and correlation from r²SCAN."], "in_general": "Bands and any moments are made self-consistent in the hybrid from the ground state's magnetic order, with atoms held and without spin–orbit coupling. The less a crystal screens, the more exact exchange it needs. In our tests against 125 nonmagnetic solids' measured gaps, HSE06 was mostly nearer where PBE0 gave under 5 eV, which averaged 0.5 too wide. PBE0 was nearer above. Beyond 6.5 eV both fell short. The DFT code gives the levels and the moments, and our own scripts find the band edges among them."}, "notes": ["The DFT code calculated the crystal as relaxed in r²SCAN, with no atom moved, in r²SCAN0, which has 25% exact exchange at every range, with the rest of exchange and correlation from r²SCAN."], "structure": {"cell": {"a": 5.95, "b": 8.251, "c": 5.735}, "sites": [["La", "4c", 0.0533, 0.25, 0.4845], ["In", "4a", 0, 0, 0], ["O", "4c", 0.4552, 0.25, 0.6129], ["O", "8d", 0.1983, 0.5597, 0.696]], "relaxed_in": "r²SCAN", "starting_structure": "a measured one from the Crystallography Open Database"}, "values": {"band_gap_by_r²SCAN0_in_eV": 5.46}, "notes_on_the_results": {"notes": ["Band gap (r²SCAN0): 5.46 eV, direct, at Γ. r²SCAN's own gap is 3.50 eV, and direct."]}, "run_times": {"this_calculation": ["r²SCAN0 single point with band energies (20 atoms, 24 k-points, bands at 5 k-points): 17 s on 16 vCPUs (AMD EPYC)."]}}